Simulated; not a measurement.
{"formula": "La2Zn4InSi3", "space_group": "P-4m2", "property": "orbital make-up of the electronic states", "method": {"name": "r²SCAN, with Löwdin's projections of the states", "program": "our DFT code", "known_error": "In our tests on 61 crystals, our DFT code and VASP agreed within 0.05 eV on a centre and 1 point on a share nine times in ten, but another choice of orbitals often changes a share by 10 to 60% of itself, and typically moves a centre by 0.1 eV, or by 0.3 for an early metal's d and 0.7 for a metal's p."}, "notes": ["Our DFT code projects the states on free atoms' orbitals, made orthogonal by Löwdin's method, and our own script averages over energy, so counts and shares are approximate.", "A shell's centre is the mean energy of the middle 80% of its filled states, over all its element's atoms, and its marks are the means around their 10% and 90% points. Its count includes its share of the bonds, so a formally empty shell has one too.", "In our tests against measurement (in arXiv:1505.05245 and arXiv:2007.11150), r²SCAN put the d states of Zn and Cd 1.6 to 3.2 eV too high.", "Energies are from the Fermi level, and states are counted down to −12 eV, or −17 for La 5d, Zn 3d, In 5s, In 5p and Si 3p. A shell may have gaps between its marks, so its centre is a mean and needn't be a level. Weight in a distant band can pull a mark far out, and the centre too.", "Densities of states are of both spins, and are converged to about 5%, except beside narrow peaks and in dips. Those at the Fermi level are averaged over about 0.1 eV, so beside a steep edge they take in its tail.", "The rest of the states lies in shells that aren't named, such as most elements' outer s, or in no orbital, as between the atoms. Most metals' empty p shells aren't projected on, so their neighbours' counts and shares take in part of that weight.", "The d shell of La is wide enough to take in part of the neighbours' states, so its weight in the filled states and at the Fermi level can be too high.", "The f shell of La is empty in the free atom, so its count is mixed in from other states, and its weight in the filled states and at the Fermi level depends much on the projection.", "These states are calculated without spin–orbit coupling, which would split In 5p."], "structure": {"cell": {"a": 4.36, "c": 10.346}, "sites": [["La", "2g", 0, 0.5, 0.2436], ["Zn", "1a", 0, 0, 0], ["Zn", "1b", 0.5, 0.5, 0], ["Zn", "2g", 0, 0.5, 0.6411], ["In", "1c", 0.5, 0.5, 0.5], ["Si", "1d", 0, 0, 0.5], ["Si", "2g", 0, 0.5, 0.8726]], "relaxed_in": "r²SCAN", "starting_structure": "a calculated one from the Alexandria database"}, "values": {"filled_shells": {"La 5d": {"electrons_per_atom": 2.4, "centre_eV": -3.24, "lower_mark_eV": -8.2, "upper_mark_eV": -0.8}, "La 4f": {"electrons_per_atom": 0.2, "centre_eV": -1.81, "lower_mark_eV": -5.5, "upper_mark_eV": -0.2}, "Zn 3d": {"electrons_per_atom": 9.9, "centre_eV": -8.27, "lower_mark_eV": -8.6, "upper_mark_eV": -7.9}, "In 5s": {"electrons_per_atom": 1.3, "centre_eV": -6.32, "lower_mark_eV": -9.9, "upper_mark_eV": -2.1}, "In 5p": {"electrons_per_atom": 2.5, "centre_eV": -3.72, "lower_mark_eV": -9.0, "upper_mark_eV": -1.0}, "Si 3p": {"electrons_per_atom": 3.5, "centre_eV": -3.53, "lower_mark_eV": -7.1, "upper_mark_eV": -1.4}}, "states_at_the_fermi_level_per_eV_per_atom": 0.28, "mean_states_per_eV_per_atom_in_ranges_from_the_fermi_level": {"−1.5 to 0 eV": 0.23, "−0.3 to 0 eV": 0.23, "0 to 0.3 eV": 0.37, "0 to 1.5 eV": 0.74}, "shares_at_the_fermi_level_percent": {"La 5d": 38, "Si 3p": 15, "La 4f": 9, "In 5p": 9, "In 5s": 1, "Zn 3d": 1, "the rest": 26}, "states_at_the_fermi_level_per_eV_per_atom_of_its_element": {"La 5d": 0.53, "La 4f": 0.13, "Zn 3d": 0.008, "In 5s": 0.038, "In 5p": 0.24, "Si 3p": 0.14}}, "ground_state": {"method": "r²SCAN", "program": "our DFT code", "energy_above_hull_meV_per_atom": 60, "magnetic_order": "none"}, "notes_on_the_results": {"notes": ["Within 1.5 eV of the Fermi level the density of states, per eV and atom and averaged over about 0.1 eV, is highest (1.67) at the upper end of that range. Within 1.5 eV of the Fermi level it is lowest (0.13) at −0.50 eV."]}, "run_times": {"this_property": ["Our DFT code, r²SCAN single point with density of states (10 atoms, 256 k-points, 1,575-point k-mesh for the density of states): 27 s on 16 vCPUs (AMD EPYC)."]}}